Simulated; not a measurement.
{"formula": "Si", "space_group": "Pbam", "property": "band gap", "method": {"name": "HSE06, without phonons or spin–orbit coupling, but for the values that name the coupling", "program": "dft", "known_error": "In our tests on 150 semiconductors to which it gave 1 to 4 eV, HSE06 missed the measured gap by 0.3 eV on average, and was up to about 1 eV too narrow in ionic ones."}, "notes": ["HSE06's band edges were sought on its k-mesh, at points where the ground state's bands lie at or near their edges, and where its own levels pointed to a narrower gap. So a place that symmetry doesn't fix is usually taken from those bands, and is only rough.", "Coordinates of k are in the reciprocal axes of the conventional cell."], "values": {"band_gap_eV": 1.5, "gap_type": "indirect", "valence_top_at": "near k = (0.35, 0, 0)", "conduction_bottom_at": "Γ", "least_direct_gap_eV": 1.64, "least_direct_gap_at": "near k = (0.35, 0, 0)", "band_gap_with_spin_orbit_eV": 1.5}, "measured": ["Measured on Si (cubic, Fd-3m): band gap 1.11 eV.", "Measured on Si (phase not stated): band gap 1.12 eV (298 K, indirect, bulk).", "Measured on Si (cubic, Fd-3m): band gap 1.12 eV (298 K).", "Measured on Si (diamond, Fd-3m): smallest direct gap 3.4 eV (approximate).", "Measured on Si (phase not stated): smallest direct gap 3.4 eV (4.2 K, at the Γ point).", "Measured on Si (Fd-3m): smallest direct gap 3.48 eV."], "structure": {"cell": {"a": 7.296, "b": 11.94, "c": 3.843}, "sites": [["Si", "4g", 0.0271, 0.1755, 0], ["Si", "4g", 0.1946, 0.3444, 0], ["Si", "4h", 0.1059, 0.0732, 0.5], ["Si", "4h", 0.1409, 0.4552, 0.5]], "relaxed_in": "r²SCAN", "starting_structure": "a calculated one from the Open Quantum Materials Database"}, "ground_state": {"method": "r²SCAN", "program": "dft", "energy_above_hull_meV_per_atom": 75, "band_gap_eV": 1.14, "magnetic_order": "none"}, "notes_on_the_results": {"notes": ["At their nearest, the two edges' k-points lie 0.30 Å⁻¹ apart.", "Spin–orbit coupling doesn't change the gap in r²SCAN on this structure, and so is taken not to change HSE06's.", "The remaining notes are on the crystal's structure and ground state.", "The crystal lies 75 meV per atom above another structure of this formula, a measured one (COD 4104917) in space group Fd-3m."]}, "run_times": {"this_property": ["HSE06 single point with band energies (16 atoms, 48 k-points, bands at 3 k-points): 18 s on 16 vCPUs (AMD EPYC).", "r²SCAN+SOC single point with band energies (16 atoms, 24 k-points, with a search for the band edges over many further k-points): 15 s on 16 vCPUs (AMD EPYC).", "Together these used 8.8 vCPU-minutes.", "Of these, the runs added for a study of the band edges with spin–orbit coupling (methods run: r²SCAN+SOC) used 4.0 vCPU-minutes.", "A calculation may also rest on runs that weren't added for it."]}}